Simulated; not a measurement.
{"material": "amorphous SiO₂/largely crystalline HfO₂ with an oxide layer of 75% Nb and 25% Sc", "family": "dipole layers between amorphous silica and largely crystalline hafnia", "design": {"dopant": "Sc", "codopant": "Nb", "share": 75}, "added_cations_1e14_per_cm2": {"Nb": 5.44, "Sc": 1.81}, "method": "Learned potentials made this structure. NEP89 quenched the two films, and PET-MAD relaxed them, and then, with every mass set to 25 u, melted the middle of the stack at 5000 K, held it at 3200 K for 4.5 ps, cooled it to 1400 K in 9 ps and then to 100 K, and relaxed it. r²SCAN at 500 eV (PAW, Γ point, dipole correction) then relaxed it for up to 12 steps, towards 0.12 eV/Å. Atoms tagged 0 stayed where the potentials put them, and those tagged 2 moved as one body. The undoped stacks' and crystalline oxides' values were calculated beforehand in the DFT code, with the same PAW files. A threshold shift is the vacuum step of a blank, which is the same stack with a layer of HfO₂, less this stack's.", "check_against_measurements": "This method missed its check: for six elements, differences between mean shifts were 0.32 V off, where 0.25 was allowed and predicting no change gives 0.44. That supports a large change's direction, and not its size. The other quantities are unchecked. No measured shift was compared for Nb. Measured with Sc alone, in other stacks: −0.05 V for a whole film of its oxide, with fixed charge taken out (Adachi et al., ECS Transactions 11(4), 157, 2007).", "limits": "There is no silicon channel, gate metal or fixed charge, and the layer was put at the interface by hand. The potentials have no explicit long-range electrostatics. PET-MAD's energies favour large dipoles more than r²SCAN's do, so it probably exaggerates differences between layers. The slab's free faces can set its gap. The melt's height is fixed by an assumed volume for each oxide, which the added thickness mostly repeats.", "note": "This is one small glass. Its step scatters from glass to glass by 0.6 to 1.2 V, depending on the layer, so only the mean of many is a prediction. A state's shares are as the DFT code divides it among the atoms, and another division would give other shares.", "zero_of_the_shifts": "The blank only adds HfO₂ to HfO₂, which should shift nothing, yet its vacuum step lies 0.26 ± 0.05 V from that of the stack with no layer, for an unknown cause. So the zero of these shifts is unsure by about that much, and those from the blank were mostly more negative than the measured ones. This layer's mean shift is negative from the blank and positive from the stack with no layer, so the calculation doesn't show which way it moves a threshold.", "threshold_shift_of_all_cells_V": {"mean": -0.205, "standard_error": 0.066, "cells": 126, "mean_from_the_stack_with_no_layer": 0.056}, "r2SCAN": {"vacuum_step_hafnia_less_silica_eV": -0.9, "slab_gap_eV": 3.251, "highest_filled_state_shares": {"O": 0.95, "Si": 0.02, "Hf": 0.01, "Nb": 0.02, "Sc": 0.01}, "lowest_empty_state_shares": {"O": 0.35, "Si": 0.03, "Hf": 0.0, "Nb": 0.62, "Sc": 0.0}, "threshold_shift_V": -0.685, "largest_force_left_eV_per_angstrom": 0.076, "dopants": {"Nb": {"effective_coordination_number": 4.74, "oxygen_bond_angstrom": 1.918, "share_of_its_oxygens_on_Si": 0.36, "share_of_its_oxygens_on_Hf": 0.5}, "Sc": {"effective_coordination_number": 4.48, "oxygen_bond_angstrom": 2.055, "share_of_its_oxygens_on_Si": 0.5, "share_of_its_oxygens_on_Hf": 0.25}}, "Si_O_Si_bridges": 40, "oxygens_on_one_Si": 16, "O_O_bonds": 0}, "structure_from_the_learned_potentials": {"cell_angstrom": [10.5, 10.5, 29.0], "elements": "O O Si O O O O Si O O O Si O O O Si O Si Si O O O O O O O Si O Si Si O O O Si O O Si O Si O Si O O O O Si O O Si O Si O O O O Si O O Si O O Si Si O O Si Si O Si Si O O O Hf O Hf O Hf Hf Hf Hf Hf O O O O O Hf O O O O O O O Hf O Hf O Hf O Hf O O Hf O Hf O Hf O O O Hf O O O O Hf O O O O O Hf O Hf Hf O O O Hf O Hf O O O O Hf O Hf O O O O O O Nb O Sc O O O O Sc O Nb O O O Nb O O O Nb O O O Nb O Nb", "tags": "01110110011110011111010011011001010100000110011000001100011110110000110111122212122222121112121122212221112212111122212212121121121111112222212111111111111111111111111111", "positions_angstrom": [[8.967, 6.445, 8.08], [7.457, 0.572, 12.468], [1.304, 1.588, 15.931], [5.262, 6.577, 9.719], [9.405, 0.626, 7.966], [7.062, 5.041, 11.107], [9.439, 4.888, 10.252], [9.169, 3.607, 6.211], [5.308, 5.463, 5.252], [5.129, 0.578, 15.242], [7.719, 8.633, 13.531], [6.409, 7.72, 13.723], [3.424, 7.834, 11.656], [7.286, 8.563, 7.844], [1.901, 3.538, 7.493], [1.724, 3.387, 11.878], [9.164, 0.375, 10.608], [2.042, 4.355, 8.898], [9.91, 10.335, 9.243], [2.975, 9.399, 9.597], [4.008, 9.13, 7.333], [3.617, 4.741, 9.03], [6.119, 5.39, 7.685], [0.86, 5.498, 8.753], [4.682, 10.34, 11.297], [8.178, 0.355, 14.837], [3.455, 10.267, 8.328], [8.291, 2.769, 11.208], [3.401, 9.321, 11.157], [6.698, 5.622, 6.133], [3.082, 10.198, 5.171], [0.856, 0.147, 9.88], [2.336, 0.606, 7.504], [8.304, 10.11, 13.451], [7.866, 4.524, 5.786], [3.046, 2.634, 12.442], [9.377, 0.523, 6.339], [7.292, 7.122, 5.777], [1.704, 3.716, 5.89], [3.676, 7.601, 5.037], [1.979, 0.696, 5.909], [0.587, 2.141, 12.082], [6.075, 7.081, 12.243], [3.804, 6.419, 7.217], [4.608, 0.813, 8.851], [4.528, 3.322, 12.393], [6.788, 0.908, 9.97], [8.884, 2.026, 5.887], [8.414, 7.812, 8.754], [9.402, 3.874, 7.796], [4.685, 5.792, 8.408], [0.396, 0.261, 5.762], [1.754, 3.498, 10.241], [1.108, 2.818, 14.869], [2.661, 4.949, 5.327], [9.754, 5.168, 8.701], [0.123, 4.007, 5.529], [9.087, 4.568, 12.942], [7.865, 1.259, 11.083], [4.328, 4.907, 12.35], [7.697, 7.459, 10.168], [7.172, 8.71, 6.21], [8.498, 4.359, 11.464], [5.144, 2.501, 11.081], [8.358, 9.813, 5.841], [4.127, 9.036, 5.716], [3.829, 6.07, 5.634], [2.122, 2.226, 5.334], [6.498, 6.524, 10.785], [5.216, 1.055, 10.338], [5.762, 9.239, 5.544], [9.69, 8.764, 9.03], [8.975, 4.591, 18.356], [7.296, 3.221, 18.266], [2.339, 0.524, 15.38], [3.694, 9.454, 22.428], [0.193, 5.572, 23.908], [1.942, 1.617, 23.532], [3.698, 8.582, 18.563], [7.19, 4.21, 22.438], [5.359, 5.826, 19.821], [1.943, 6.869, 23.536], [8.933, 5.62, 21.956], [7.195, 8.017, 23.963], [8.93, 0.369, 21.945], [0.192, 8.015, 23.959], [0.501, 8.229, 16.455], [0.192, 4.206, 22.434], [7.077, 6.999, 20.058], [3.385, 1.801, 19.669], [7.255, 1.658, 19.884], [5.445, 8.339, 22.147], [2.325, 7.972, 14.291], [1.941, 5.619, 21.953], [5.679, 7.291, 17.985], [0.27, 8.434, 18.466], [7.19, 2.764, 23.961], [7.192, 9.455, 22.428], [8.939, 3.093, 22.144], [8.876, 5.963, 19.834], [8.942, 8.339, 22.144], [0.191, 9.454, 22.43], [7.187, 0.322, 23.902], [0.278, 1.832, 19.967], [5.442, 5.878, 16.326], [3.643, 9.838, 20.343], [8.938, 1.619, 23.53], [5.441, 3.093, 22.147], [1.874, 0.514, 19.9], [5.444, 5.621, 21.955], [5.387, 2.533, 18.6], [6.425, 4.118, 16.519], [0.124, 3.362, 18.596], [9.288, 3.793, 15.655], [3.694, 0.32, 23.901], [1.944, 3.09, 22.142], [0.193, 2.763, 23.954], [9.037, 0.671, 19.876], [5.44, 0.37, 21.943], [3.693, 8.014, 23.959], [7.041, 4.458, 20.067], [1.943, 8.34, 22.144], [3.756, 7.108, 20.009], [5.444, 6.868, 23.541], [7.064, 1.71, 16.734], [3.507, 3.312, 18.25], [5.44, 1.615, 23.531], [0.227, 6.97, 19.93], [3.662, 4.484, 20.318], [0.184, 0.322, 23.901], [5.32, 0.881, 19.825], [0.176, 9.707, 20.34], [2.003, 5.873, 19.828], [9.444, 10.078, 18.232], [2.056, 7.147, 18.144], [1.585, 2.177, 17.487], [7.189, 5.573, 23.918], [8.941, 6.87, 23.54], [3.689, 2.762, 23.961], [3.692, 4.206, 22.435], [1.939, 0.367, 21.948], [0.172, 4.482, 20.321], [3.692, 5.572, 23.91], [3.549, 8.464, 16.55], [9.881, 10.049, 12.983], [7.509, 9.376, 16.948], [1.94, 7.182, 15.905], [7.45, 9.608, 20.166], [3.661, 9.652, 14.966], [4.96, 8.383, 13.981], [10.35, 0.854, 16.088], [3.968, 2.88, 16.308], [1.96, 9.716, 18.41], [3.762, 6.659, 13.183], [5.404, 9.839, 18.548], [7.135, 8.519, 18.582], [5.437, 2.938, 13.721], [2.245, 10.106, 12.103], [4.596, 5.059, 18.087], [0.593, 0.348, 11.787], [1.807, 4.511, 18.346], [0.822, 5.725, 15.354], [3.744, 5.958, 15.356], [5.52, 2.311, 15.517], [1.271, 4.628, 12.73], [6.625, 6.628, 14.888], [8.823, 7.519, 18.387], [10.44, 4.3, 14.434], [9.033, 2.034, 18.138], [8.595, 0.517, 16.651]]}, "structure_after_r2SCAN": {"cell_angstrom": [10.5, 10.5, 29.0], "elements": "O O Si O O O O Si O O O Si O O O Si O Si Si O O O O O O O Si O Si Si O O O Si O O Si O Si O Si O O O O Si O O Si O Si O O O O Si O O Si O O Si Si O O Si Si O Si Si O O O Hf O Hf O Hf Hf Hf Hf Hf O O O O O Hf O O O O O O O Hf O Hf O Hf O Hf O O Hf O Hf O Hf O O O Hf O O O O Hf O O O O O Hf O Hf Hf O O O Hf O Hf O O O O Hf O Hf O O O O O O Nb O Sc O O O O Sc O Nb O O O Nb O O O Nb O O O Nb O Nb", "tags": "01110110011110011111010011011001010100000110011000001100011110110000110111122212122222121112121122212221112212111122212212121121121111112222212111111111111111111111111111", "positions_angstrom": [[8.967, 6.445, 8.08], [7.35, 0.4, 12.244], [1.009, 1.666, 15.76], [5.242, 6.617, 9.688], [9.405, 0.626, 7.966], [7.008, 5.077, 11.108], [9.396, 4.855, 10.253], [9.169, 3.607, 6.211], [5.308, 5.463, 5.252], [4.727, 0.779, 15.114], [7.662, 8.574, 13.49], [6.255, 7.796, 13.664], [3.386, 7.904, 11.57], [7.286, 8.563, 7.844], [1.901, 3.538, 7.493], [1.628, 3.398, 11.862], [9.177, 0.492, 10.55], [2.04, 4.357, 8.893], [9.916, 10.346, 9.244], [2.964, 9.439, 9.598], [4.008, 9.13, 7.333], [3.614, 4.741, 9.026], [6.119, 5.39, 7.685], [0.86, 5.498, 8.753], [4.716, 10.402, 11.267], [7.928, 0.418, 14.612], [3.455, 10.267, 8.328], [8.228, 2.787, 11.37], [3.417, 9.408, 11.145], [6.698, 5.622, 6.133], [3.082, 10.198, 5.171], [0.862, 0.091, 9.911], [2.336, 0.606, 7.504], [8.2, 10.058, 13.32], [7.866, 4.524, 5.786], [2.959, 2.69, 12.439], [9.377, 0.523, 6.339], [7.292, 7.122, 5.777], [1.704, 3.716, 5.89], [3.676, 7.601, 5.037], [1.979, 0.696, 5.909], [0.511, 2.138, 12.02], [5.968, 7.137, 12.19], [3.804, 6.419, 7.217], [4.608, 0.813, 8.851], [4.415, 3.42, 12.289], [6.776, 1.108, 9.869], [8.884, 2.026, 5.887], [8.414, 7.812, 8.754], [9.402, 3.874, 7.796], [4.685, 5.792, 8.408], [0.396, 0.261, 5.762], [1.718, 3.51, 10.231], [0.947, 2.867, 14.634], [2.661, 4.949, 5.327], [9.754, 5.168, 8.701], [0.123, 4.007, 5.529], [8.959, 4.643, 12.998], [7.842, 1.301, 11.024], [4.158, 4.99, 12.191], [7.685, 7.463, 10.164], [7.172, 8.71, 6.21], [8.43, 4.39, 11.484], [5.027, 2.585, 10.997], [8.358, 9.813, 5.841], [4.127, 9.036, 5.716], [3.829, 6.07, 5.634], [2.122, 2.226, 5.334], [6.454, 6.563, 10.77], [5.21, 1.134, 10.303], [5.762, 9.239, 5.544], [9.672, 8.775, 9.06], [8.406, 4.806, 18.158], [6.815, 3.38, 18.11], [1.954, 0.543, 15.176], [3.206, 9.65, 22.157], [-0.296, 5.769, 23.637], [1.453, 1.814, 23.26], [3.221, 8.765, 18.349], [6.701, 4.406, 22.167], [4.906, 6.019, 19.59], [1.454, 7.066, 23.265], [8.444, 5.816, 21.685], [6.706, 8.214, 23.692], [8.442, 0.566, 21.674], [-0.296, 8.212, 23.688], [0.073, 8.462, 16.163], [-0.297, 4.403, 22.162], [6.635, 7.179, 19.808], [2.985, 2.001, 19.501], [6.767, 1.84, 19.654], [4.956, 8.536, 21.876], [2.074, 8.179, 14.024], [1.453, 5.815, 21.682], [5.223, 7.453, 17.759], [-0.176, 8.641, 18.212], [6.701, 2.961, 23.69], [6.703, 9.652, 22.157], [8.45, 3.29, 21.873], [8.465, 6.187, 19.587], [8.453, 8.536, 21.873], [-0.298, 9.651, 22.158], [6.698, 0.519, 23.631], [-0.163, 2.065, 19.634], [5.086, 6.023, 16.168], [3.177, 10.024, 20.071], [8.449, 1.815, 23.259], [4.952, 3.289, 21.876], [1.406, 0.769, 19.614], [4.955, 5.818, 21.683], [4.919, 2.514, 18.141], [6.068, 4.265, 16.327], [-0.365, 3.619, 18.134], [9.668, 4.006, 16.043], [3.205, 0.516, 23.63], [1.455, 3.286, 21.87], [-0.296, 2.959, 23.682], [8.614, 0.908, 19.63], [4.951, 0.566, 21.672], [3.204, 8.211, 23.687], [6.488, 4.593, 19.87], [1.454, 8.536, 21.873], [3.282, 7.28, 19.758], [4.955, 7.065, 23.27], [6.747, 1.908, 16.431], [3.07, 3.46, 18.011], [4.951, 1.812, 23.26], [-0.207, 7.204, 19.684], [3.176, 4.668, 20.048], [-0.305, 0.518, 23.63], [4.857, 1.016, 19.557], [-0.285, 9.928, 20.078], [1.525, 6.029, 19.554], [9.046, 10.296, 17.992], [1.603, 7.341, 17.876], [1.296, 2.256, 17.305], [6.7, 5.769, 23.647], [8.452, 7.066, 23.269], [3.2, 2.958, 23.689], [3.204, 4.403, 22.164], [1.451, 0.564, 21.677], [-0.303, 4.716, 19.988], [3.203, 5.768, 23.639], [3.151, 8.678, 16.314], [9.801, 10.028, 12.921], [7.089, 9.58, 16.739], [1.586, 7.524, 15.667], [6.974, 9.805, 19.898], [3.408, 9.821, 14.673], [4.844, 8.541, 13.885], [9.987, 1.107, 15.91], [3.523, 3.186, 16.016], [1.503, 9.913, 18.158], [3.582, 6.712, 13.085], [4.944, 9.97, 18.294], [6.667, 8.701, 18.346], [5.337, 3.091, 13.602], [2.299, 10.213, 12.126], [4.241, 5.159, 17.879], [0.577, 0.34, 11.797], [1.387, 4.688, 18.047], [0.686, 5.944, 15.063], [3.472, 6.166, 15.118], [5.125, 2.515, 15.398], [1.126, 4.652, 12.683], [6.401, 6.697, 14.823], [8.388, 7.732, 18.144], [10.37, 4.421, 14.392], [8.55, 2.233, 17.933], [8.221, 0.695, 16.428]]}, "run_times": ["melt and quench of 2 cells with the learned potential PET-MAD, 64 runs (170 atoms): 2,147 to 6,907 s each on 4 vCPUs (AMD EPYC, Intel Xeon).", "r²SCAN relaxation, 126 runs (170 atoms): 148 to 974 s each on 16 vCPUs (AMD EPYC, Intel Xeon).", "HSE06 single point, 4 runs (170 atoms): 543 to 800 s each on 16 vCPUs (AMD EPYC, Intel Xeon)."]}